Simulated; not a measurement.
{"formula": "Ba4SrZn", "space_group": "P4/mmm", "property": "magnetic ground state among collinear orders", "method": {"name": "r²SCAN", "program": "dft", "known_error": "On metals with no moment on V to Ni or in an f shell in our tests, it told rightly whether a magnet has a net moment or is an antiferromagnet in 4 of 7, gave moments to 7 of 18 that have no magnetic order, and made weak magnets' moments several times too large. Its competing phases and elements may have used any of our builds. Put on one zero, their energies agreed within 0.13 meV per atom in nine of ten, but about one magnetic run in fifty ended in another state."}, "notes": ["The moments are spins alone, and a site's is that within a sphere whose radius is about 0.4 of its atom's shortest bond.", "A label such as Ba2 counts that element's sites, in the structure's order.", "r²SCAN can give a metal moments that are too large, or that the real one lacks, and can choose the wrong order."], "caution": "Some of these results are doubtful; see the notes after them.", "values": {"magnetic_order": "antiferromagnetic", "kind_of_order_is_decided_in_this_method": true, "net_moment_μB_per_formula_unit": 0.0, "site_moments_μB": {"Ba2": [0.05, -0.05]}}, "structure": {"cell": {"a": 4.217, "c": 18.087}, "sites": [["Ba", "2g", 0, 0, 0.395], ["Ba", "2h", 0.5, 0.5, 0.1896], ["Sr", "1a", 0, 0, 0], ["Zn", "1d", 0.5, 0.5, 0.5]], "relaxed_in": "r²SCAN", "starting_structure": "a calculated one from the Alexandria database"}, "ground_state": {"method": "r²SCAN", "program": "dft", "energy_above_hull_meV_per_atom": 7}, "notes_on_the_results": {"notes": ["By their coarse meshes of k-points, the list's energies can be several meV off.", "Spins are parallel out to 5.96 Å, and opposed in all of the Ba2–Ba2 pairs at 6.86 Å and in all at 8.05 Å. The spins form (001) layers 6.9 to 11.2 Å apart, two up and two down.", "This is the lowest state found from seven collinear starts. The list's distances and energies, per magnetic atom, are from rougher runs with fewer k-points, on the structure relaxed from parallel spins. With the full k-points, this state lies 27 meV per magnetic atom below parallel spins. Relaxing the crystal in its magnetic order failed or led to another order, so its structure is not its own minimum. The atoms that count as magnetic here are half of the Ba."]}}